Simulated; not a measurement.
{"material": "amorphous Sn₅₅Zn₄₅ oxide", "family": "amorphous oxide semiconductors", "design": {"base": "Sn", "second": "Zn", "second_percent": 45, "third": null, "third_percent": 0, "fourth": null, "fourth_percent": 0}, "nominal_atomic_percent": {"O": 60.78, "Sn": 21.57, "Zn": 17.65}, "method": "One cell of this glass, which learned potentials quenched from the melt and DFT then relaxed. One cell's values scatter about the glass's. Springs kept the hot anions from pairing. So fast a quench leaves more disorder than a real glass has, and the composition may really crystallise or unmix. VASP then calculated the cells in r²SCAN+rVV10 at one k-point, without spin. A cell counts as relaxed if no force is over 0.15 eV/Å. A learned potential proposes how the ions follow a strain or a field, and directions in which it slides are pinned. That can leave one cell's modulus a fifth too high. The moduli are Voigt's averages, an upper bound. Neighbours are counted within 1.32 times the cation's usual distance to its three nearest anions, and their means are over the cations. The mean bond length averages each kind of bond's median. The formation energy is from the elements' crystals and molecules, whose runs had their own cutoff and k-meshes, with no correction. The electrons' responses are plain r²SCAN's. ε∞ is from our DFT code, by perturbation theory on a 3×3×3 mesh, with the cells as VASP had relaxed them. The ions' part of κ is VASP's, with Born charges from a finite field at one k-point. The spectrum is VASP's, of independent electrons on a 3×3×3 mesh, with the empty bands raised by HSE06's shift. Tauc's line is fitted where α is 30,000 to 200,000 per cm, and no gap is given where it ends well below the cells' lowest transitions. The index is at 633 nm, from our DFT code's ε∞, with that spectrum's dispersion.", "check_against_measurements": {"summary": "Against measurements on dense films and bulk glasses of oxides and oxynitrides, this method's mean error, and its root-mean-square error in a change, were: density 1% low and 5% (45 cases); Young's modulus 18% low and 21% (29 cases); index 1% high and 3% (34 cases); dielectric constant κ 3% low and 37% (76 cases); Tauc gap 13% low and 23% (31 cases, and 1 with no value). Over amorphous materials of all sorts, they were 1% high and 2% for 50 bond lengths, and 1% high and 13% for 53 coordination numbers. No formation energy or thermal conductivity was compared. Those cases had ε∞ from VASP's finite field at one k-point, so the index and κ with our DFT code's ε∞ haven't been compared with measurements.", "properties": {"density": {"bar": "met", "least_change_taken_as_resolved": "12%"}, "Young's modulus": {"bar": "missed, with an error in a change of 21% (23% among films), against a bar of 11% and 64% for predicting no change", "least_change_taken_as_resolved": "26%"}, "refractive index": {"bar": "missed, with an error in a change of 4.1% among films, against a bar of 3.5% and 19% for predicting no change", "least_change_taken_as_resolved": "7%"}, "dielectric constant κ": {"bar": "missed, with an error in a change of 37% (45% among films), against a bar of 15% and 90% for predicting no change", "least_change_taken_as_resolved": "57%"}, "mean bond length": {"bar": "missed, with an error in a change of 2.7% among films, against a bar of 2% and 22% for predicting no change", "least_change_taken_as_resolved": "4%"}, "mean coordination number": {"bar": "missed, with an error in a change of 13% (15% among films), against a bar of 10% and 69% for predicting no change", "least_change_taken_as_resolved": "17%"}}}, "atoms_in_the_cell": {"O": 62, "Sn": 22, "Zn": 18}, "density_g_per_cm3": 6.359, "youngs_modulus_gpa": 127.668, "mean_coordination": 5.225, "mean_bond_length_angstrom": 2.041, "formation_energy_ev_per_atom": -1.696, "static_dielectric_constant": 15.083, "refractive_index": 2.156, "bulk_modulus_gpa": 118.527, "shear_modulus_gpa": 48.341, "electronic_dielectric_constant": 4.38, "hse06_gap_between_levels_at_gamma_ev": 2.111, "failures": [], "structure_from_the_learned_potential": {"cubic_cell_side_angstrom": 10.784, "positions_angstrom": {"O": [[1.922, 9.086, 7.657], [5.296, 5.553, 0.374], [7.0, 5.526, 3.354], [10.089, 8.125, 6.439], [5.482, 7.823, 2.608], [0.595, 3.377, 0.765], [7.419, 7.343, 6.162], [0.513, 7.171, 9.263], [8.933, 8.077, 3.835], [7.371, 5.312, 8.512], [7.113, 2.315, 7.204], [1.326, 4.186, 3.64], [3.813, 6.009, 4.036], [2.632, 8.824, 1.5], [2.118, 0.833, 6.188], [4.946, 1.417, 1.029], [1.288, 1.649, 9.345], [8.153, 10.232, 10.319], [3.409, 7.42, 9.972], [4.214, 10.298, 2.921], [5.322, 9.059, 7.593], [0.191, 1.59, 3.587], [5.567, 9.678, 0.611], [2.217, 3.785, 6.332], [1.643, 6.301, 6.305], [3.116, 2.067, 3.846], [2.059, 1.047, 1.169], [10.162, 4.97, 7.235], [2.234, 4.731, 9.174], [1.691, 7.439, 3.619], [3.879, 1.791, 7.7], [9.45, 5.237, 10.497], [10.114, 10.03, 2.106], [8.091, 2.236, 4.093], [7.139, 2.776, 0.255], [9.122, 0.085, 4.876], [6.731, 9.868, 4.731], [10.394, 2.483, 6.209], [7.85, 4.554, 5.812], [3.161, 10.311, 9.772], [3.698, 8.555, 5.263], [10.581, 7.537, 1.4], [1.807, 5.936, 1.002], [7.774, 10.334, 7.05], [5.678, 3.236, 2.818], [4.446, 6.042, 7.642], [3.167, 3.543, 1.314], [5.246, 1.063, 5.26], [0.813, 9.631, 4.647], [9.95, 5.407, 4.506], [7.834, 7.53, 0.87], [6.358, 7.615, 9.431], [9.293, 4.138, 2.126], [9.554, 1.43, 0.908], [8.801, 8.233, 8.833], [6.083, 0.549, 9.268], [10.508, 10.77, 7.426], [9.252, 2.813, 9.063], [4.726, 3.963, 5.613], [7.345, 0.325, 2.27], [4.453, 3.448, 9.771], [0.316, 9.485, 10.267]], "Sn": [[7.267, 1.05, 5.634], [0.294, 0.602, 5.491], [9.194, 0.885, 2.854], [8.381, 3.855, 7.573], [0.023, 8.492, 3.192], [0.455, 4.258, 5.526], [1.693, 2.547, 2.532], [9.175, 3.286, 0.27], [5.264, 3.518, 0.91], [8.393, 8.984, 5.608], [6.981, 9.563, 8.766], [10.735, 8.902, 8.269], [2.23, 3.098, 10.336], [1.54, 7.743, 0.136], [8.362, 4.243, 3.891], [3.548, 2.241, 5.813], [3.421, 5.446, 5.995], [8.137, 6.604, 9.862], [6.781, 0.674, 0.357], [3.605, 8.262, 3.316], [3.692, 10.522, 0.872], [4.046, 5.555, 9.567]], "Zn": [[2.494, 0.442, 8.158], [6.147, 9.688, 2.817], [2.25, 5.671, 2.834], [10.672, 5.471, 1.323], [7.535, 7.197, 2.764], [5.534, 2.167, 8.438], [0.435, 0.484, 0.216], [3.674, 8.822, 8.611], [1.783, 8.33, 5.847], [6.142, 6.962, 7.471], [5.34, 4.772, 3.903], [9.083, 6.318, 6.084], [5.689, 7.682, 0.586], [0.927, 5.728, 8.147], [4.86, 1.471, 3.21], [5.027, 9.809, 5.808], [9.283, 9.019, 0.552], [10.547, 1.756, 8.156]]}}, "structure_relaxed_by_dft": {"cubic_cell_side_angstrom": 10.767, "positions_angstrom": {"O": [[1.913, 9.07, 7.649], [5.314, 5.554, 0.373], [6.988, 5.521, 3.331], [10.079, 8.117, 6.417], [5.461, 7.806, 2.61], [0.596, 3.372, 0.761], [7.407, 7.329, 6.146], [0.512, 7.157, 9.249], [8.918, 8.062, 3.823], [7.333, 5.291, 8.51], [7.112, 2.301, 7.203], [1.323, 4.183, 3.635], [3.81, 6.003, 4.027], [2.622, 8.815, 1.501], [2.124, 0.82, 6.172], [4.941, 1.421, 1.029], [1.283, 1.648, 9.332], [8.145, 10.22, 10.294], [3.411, 7.411, 9.966], [4.203, 10.28, 2.927], [5.303, 9.063, 7.573], [0.198, 1.59, 3.582], [5.56, 9.666, 0.611], [2.208, 3.774, 6.318], [1.619, 6.279, 6.292], [3.132, 2.075, 3.841], [2.063, 1.052, 1.165], [10.136, 4.954, 7.226], [2.242, 4.715, 9.155], [1.684, 7.411, 3.612], [3.856, 1.81, 7.709], [9.425, 5.235, 10.483], [10.108, 10.016, 2.103], [8.084, 2.228, 4.094], [7.135, 2.778, 0.257], [9.118, 0.072, 4.861], [6.715, 9.859, 4.72], [10.374, 2.473, 6.195], [7.814, 4.543, 5.799], [3.157, 10.286, 9.759], [3.685, 8.529, 5.269], [10.568, 7.515, 1.395], [1.827, 5.918, 0.976], [7.766, 10.317, 7.041], [5.702, 3.231, 2.824], [4.424, 6.045, 7.629], [3.173, 3.548, 1.321], [5.239, 1.071, 5.269], [0.833, 9.622, 4.623], [9.926, 5.4, 4.496], [7.818, 7.531, 0.859], [6.336, 7.606, 9.404], [9.285, 4.116, 2.129], [9.533, 1.424, 0.902], [8.784, 8.214, 8.808], [6.074, 0.56, 9.254], [10.493, 10.752, 7.416], [9.239, 2.819, 9.052], [4.723, 3.964, 5.621], [7.333, 0.327, 2.269], [4.462, 3.45, 9.763], [0.312, 9.473, 10.253]], "Sn": [[7.261, 1.047, 5.629], [0.298, 0.597, 5.481], [9.183, 0.885, 2.85], [8.356, 3.853, 7.562], [0.026, 8.473, 3.185], [0.448, 4.252, 5.514], [1.699, 2.542, 2.536], [9.166, 3.283, 0.27], [5.269, 3.52, 0.921], [8.377, 8.971, 5.591], [6.959, 9.556, 8.749], [10.713, 8.887, 8.26], [2.238, 3.087, 10.322], [1.537, 7.733, 0.136], [8.339, 4.234, 3.882], [3.544, 2.239, 5.814], [3.407, 5.441, 5.982], [8.11, 6.595, 9.844], [6.778, 0.679, 0.356], [3.588, 8.249, 3.32], [3.687, 10.51, 0.873], [4.048, 5.551, 9.556]], "Zn": [[2.484, 0.435, 8.145], [6.14, 9.665, 2.813], [2.268, 5.644, 2.806], [10.666, 5.452, 1.32], [7.521, 7.193, 2.745], [5.523, 2.179, 8.43], [0.433, 0.488, 0.212], [3.661, 8.792, 8.582], [1.757, 8.306, 5.842], [6.124, 6.948, 7.445], [5.342, 4.768, 3.916], [9.073, 6.31, 6.074], [5.658, 7.668, 0.583], [0.915, 5.7, 8.149], [4.877, 1.465, 3.212], [4.996, 9.806, 5.795], [9.27, 9.007, 0.553], [10.523, 1.756, 8.142]]}}, "run_times": ["melt and quench on the learned potential PET-MAD-S 1.6, 6 runs (102 atoms): 6,134 to 10,023 s each on 4 vCPUs (AMD EPYC, Intel Xeon).", "r²SCAN response to a field in our DFT code, 4 runs (102 atoms): 28 to 35 s each on one H100."]}